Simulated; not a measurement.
{"formula": "Ag2CdGeTe3Se", "space_group": "Cm", "property": "lattice thermal conductivity", "of": {"temperature_K": 300}, "method": {"name": "the phonons' Boltzmann equation with three-phonon, four-phonon and isotope scattering, and wave-like tunnelling between branches, on forces from r²SCAN+rVV10", "program": "The DFT code, phono3py 4.13 and FourPhonon 1.3, with our own scripts for the force constants", "known_error": "In our test of r²SCAN near 300 K on 7 crystals with such strongly damped phonons, it was typically a factor of 1.4 from the measured value, and mostly too low."}, "notes": ["Te and Se are ordered here on sites with like surroundings, over which a real sample may mix them at random. The conductivity is the ordered model's. Scattering by disorder is left out, so the disordered alloy's may be several times lower, above all where it mixes unlike masses.", "The conductivity is a mean over directions, for the perfect lattice as it is at 0 K, whether or not that survives to this temperature.", "The force constants were fitted to the forces in 178 randomly displaced supercells, without the long-range forces of Born charges, for which the crystal's gap in r²SCAN+rVV10 is too narrow.", "The strongest bonds set the cubic forces' share, which says little of a loosely held atom.", "The carriers' medians are weighted by the heat that each mode carries, and that of the free path needn't be the product of the other two. These medians follow whichever modes still carry the heat, so more scattering can raise them.", "Branches are counted from the lowest at each wavevector.", "The phonons' mesh has 1,458 wavevectors, and a listed mode's share of the heat is that of all its equivalent wavevectors together. The modes nearest Γ also stand for the longer waves that the mesh misses, so their shares, and those of the lowest frequencies, depend on the mesh. The four-phonon rates are sampled at random, so the lifetime and share of a mode that is scattered mostly that way can be far off.", "Tunnelling between branches is in the conductivity, and is left out of the shares of the heat and of the medians.", "The grains' walls are taken to scatter every phonon. The values by axis within one grain have the bulk crystal's tunnelling.", "An element's sites are numbered in the order in which the structure lists them.", "Wavevectors q are in the reciprocal axes of the conventional cell.", "The values leave out spin–orbit coupling.", "The remaining notes are on the crystal's structure and ground state.", "The ground state's two gaps alone don't show whether spin–orbit coupling has inverted the bands.", "r²SCAN+rVV10 puts Cu's and Ag's filled d levels too high, so such a compound's gap is typically 0.6 to 1.1 eV too narrow, and can close.", "With spin–orbit coupling a gap in r²SCAN+rVV10 is usually too narrow, unless the bands are inverted, so it needn't be nearer the real one than the gap without."], "caution": "Some of these results are doubtful; see the notes after them.", "structure": {"cell": {"a": 8.714, "b": 8.848, "c": 7.561, "beta": 124.39}, "sites": [["Ag", "4b", 0, 0.2339, 0], ["Cd", "2a", 0.5094, 0, 0.4776], ["Ge", "2a", 0.0196, 0, 0.4802], ["Te", "2a", 0.6554, 0, 0.2217], ["Te", "4b", 0.1229, 0.234, 0.7317], ["Se", "2a", 0.1312, 0, 0.2537]], "relaxed_in": "r²SCAN+rVV10", "starting_structure": "a calculated one from the Open Quantum Materials Database"}, "values": {"conductivity_W_per_m_K": 0.57, "conductivity_by_axis_W_per_m_K": {"a": 0.63, "b": 0.63, "c": 0.49}, "principal_conductivities_W_per_m_K": [0.45, 0.63, 0.63], "isotopically_pure_conductivity_W_per_m_K": 0.57, "conductivity_in_100_nm_grains_W_per_m_K": 0.47, "conductivity_by_axis_within_one_100_nm_grain_W_per_m_K": {"a": 0.52, "b": 0.53, "c": 0.4}, "frequency_below_which_heat_is_carried_in_100_nm_grains_cm-1": {"50%": 33, "90%": 85}, "percent_of_heat_by_the_lowest_three_branches_in_100_nm_grains": 47, "lattice_thermal_diffusivity_mm2_per_s": 0.43, "isochoric_heat_capacity_MJ_per_m3_K": 1.33, "heat_carriers": {"median_free_path_nm": 7.8, "median_speed_km_per_s": 1.4, "median_lifetime_ps": 5.9, "percent_of_heat_capacity_that_carries_half_the_heat": 0.96}, "frequency_below_which_heat_is_carried_cm-1": {"50%": 22, "90%": 81}, "percent_of_heat_by_frequency_cm-1": {"0 to 10": 19, "10 to 20": 26, "20 to 30": 12, "30 to 40": 9, "40 to 50": 6, "50 to 60": 5, "60 to 70": 5, "70 to 80": 6, "80 to 90": 5, "90 to 100": 3, "over 100": 3}, "percent_of_heat_by_branch": {"1": 21, "2": 27, "3": 10, "4": 3, "5": 4, "6": 7, "7 to 24": 28}, "modes_that_carry_the_most_heat": [{"branch": 2, "at": "q = (1/9, 0, 0)", "equivalent_wavevectors": 2, "frequency_cm-1": 7, "speed_km_per_s": 1.5, "lifetime_ps": 110, "percent_of_heat": 2.4}, {"branch": 1, "at": "q = (1/9, 1/9, −1/9)", "equivalent_wavevectors": 4, "frequency_cm-1": 9, "speed_km_per_s": 1.6, "lifetime_ps": 56, "percent_of_heat": 2.3}, {"branch": 1, "at": "q = (1/9, 1/9, 0)", "equivalent_wavevectors": 4, "frequency_cm-1": 9, "speed_km_per_s": 1.6, "lifetime_ps": 56, "percent_of_heat": 2.3}, {"branch": 1, "at": "q = (0, 1/9, 0)", "equivalent_wavevectors": 2, "frequency_cm-1": 5, "speed_km_per_s": 1.2, "lifetime_ps": 200, "percent_of_heat": 2.3}, {"branch": 2, "at": "q = (1/9, 0, −1/9)", "equivalent_wavevectors": 2, "frequency_cm-1": 7, "speed_km_per_s": 1.3, "lifetime_ps": 110, "percent_of_heat": 1.9}, {"branch": 1, "at": "q = (1/9, 0, −1/9)", "equivalent_wavevectors": 2, "frequency_cm-1": 7, "speed_km_per_s": 1.3, "lifetime_ps": 110, "percent_of_heat": 1.8}, {"branch": 3, "at": "q = (0, 1/9, 0)", "equivalent_wavevectors": 2, "frequency_cm-1": 14, "speed_km_per_s": 3.1, "lifetime_ps": 21, "percent_of_heat": 1.6}, {"branch": 2, "at": "q = (0, 1/9, 0)", "equivalent_wavevectors": 2, "frequency_cm-1": 7, "speed_km_per_s": 1.7, "lifetime_ps": 68, "percent_of_heat": 1.6}], "heat_capacity_weighted_anharmonic_linewidth_percent_of_frequency": 7.0, "cubic_forces_at_classical_thermal_displacements_percent_of_harmonic": 24, "four_phonon_percent_of_heat_carrying_phonons_scattering": 28, "tunnelling_percent_of_conductivity": 19}, "ground_state": {"method": "r²SCAN+rVV10", "program": "dft", "energy_above_hull_meV_per_atom": 27, "magnetic_order": "none"}, "notes_on_the_results": {"notes": ["The direction of the lowest principal value lies 4° from the normal to a and b.", "The conductivity would be 40% higher without four-phonon scattering, and 1% lower in the relaxation-time approximation.", "Our own correction for the longest sound waves, which phono3py's mesh samples poorly, gives 10% of the conductivity.", "Tunnelling isn't calculated again for the mean values without four-phonon scattering, with one isotope of each element and in grains, but is held at 0.11 W/(m K).", "By the fitted force constants, the lowest optical mode at Γ is 23 cm⁻¹, moving the atoms mostly along b, with 40% of its kinetic energy on Ag, 36% on Te (24% on Te2 and 12% on Te1) and 21% on Cd; and the lowest mode of the waves that double the cell, at q = (0, 0, 1/2), is 12 cm⁻¹, with 65% of its kinetic energy on Ag and 32% on Te (19% on Te2 and 13% on Te1). Under 40 cm⁻¹ the fit can be off by tens of cm⁻¹, and can hide a weak instability.", "At 300 K its phonons are strongly damped. Heat then also shifts their frequencies, which is left out, and can change the value by a third or more.", "A separate calculation of its harmonic spectrum, by frozen waves, found no imaginary mode at its own wavevectors."]}, "run_times": {"this_property": ["Drawing of randomly displaced supercells: 1 s on 4 vCPUs (AMD EPYC).", "r²SCAN+rVV10 single point, 182 runs: from 18 s (32 atoms, 16 k-points) to 79 s (40 atoms, 24 k-points) on 16 vCPUs (AMD EPYC), summing to 1.9 h.", "phono3py and FourPhonon, phonon Boltzmann transport with three-phonon scattering and randomly sampled four-phonon processes, after a fit of force constants to given forces (8 atoms, 1,458 three-phonon q-points): 7.1 min on 16 vCPUs (AMD EPYC).", "Together these used 32 vCPU-hours."]}}